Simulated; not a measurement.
{"formula": "TiFeRhAl", "space_group": "F-43m", "property": "point defect", "of": {"defect": "Rh vacancy"}, "method": {"name": "HSE06 supercell at one k-point, with the atoms held where r²SCAN left them after a search in PBEsol, and corrected for its size", "program": "VASP 6.6.1, with our DFT code for the band gap and the permittivities, and pydefect 0.10.1 for the correction"}, "notes": ["Charges from +3 to −3 were calculated, in a supercell of 64 atoms whose images lie 10.3 Å apart. There, at one mean-value k-point, away from Γ, VASP relaxed eleven defect structures with PBEsol, and then, with r²SCAN, the best at each charge that the defect held. A relaxation stops, often at its first step in the second functional, once it is predicted to gain under 4 meV more in the first or 8 meV in the second, and that gain is counted. One that runs out of steps may have up to 50 meV left. The size correction (after Kumagai and Oba) uses a static permittivity of 54. Across a direct gap of only 0.40 eV that permittivity may be too large, and so the correction too small.", "HSE06 may make the gap of a non-magnetic compound of Fe far too wide, as it does pyrite's by over 1 eV, so levels may lie nearer one edge or both than is given.", "The remaining notes are on the crystal's structure and ground state.", "In an intermetallic compound, boride, carbide or silicide of a transition metal, the gap in r²SCAN can be too wide as well as too narrow."], "caution": "Some of these results are doubtful; see the notes after them.", "values": {"host_band_gap_eV": 1.29, "stable_charges": null, "transition_levels": [{"charges": "0/-1", "above_valence_band_eV": null, "below_conduction_band_eV": null}, {"charges": "-1/-2", "above_valence_band_eV": null, "below_conduction_band_eV": null}]}, "structure": {"cell": {"a": 5.924}, "sites": [["Ti", "4a", 0, 0, 0], ["Fe", "4c", 0.25, 0.25, 0.25], ["Rh", "4d", 0.75, 0.75, 0.75], ["Al", "4b", 0.5, 0.5, 0.5]], "relaxed_in": "r²SCAN", "starting_structure": "a calculated one from the Open Quantum Materials Database"}, "ground_state": {"method": "r²SCAN", "program": "our DFT code", "energy_above_hull_meV_per_atom": 0, "magnetic_order": "none"}, "notes_on_the_results": {"notes": ["VASP then ran HSE06 on two of the defect's structures and on the perfect cell, with the atoms held. Those are the states that were stable in r²SCAN or might become so, and the hybrid hasn't tested any other charge. The valence-band top is the perfect cell's highest level, moved by r²SCAN's step from its k-point to the true top, and the gap of 1.3 eV is HSE06's by our DFT code.", "As the Fermi level rises through the gap, the defect's charge seems to go from 0 to −1, then −2. (0/−1) isn't settled: at a charge of 0, a further hole may well be held like the one before it, but this method can't show by how much. (−1/−2) isn't settled: at a charge of −1, a further hole may well be held like the one before it, but this method can't show by how much. It isn't known whether the defect can turn positive.", "Counting from the valence-band top, the study from r²SCAN's energies, in the same gap, has (0/−1) shallow, under 0.01 eV from the valence-band top by a hydrogen-like model; (−1/−2) shallow, about 0.01 eV from the valence-band top by a hydrogen-like model; (−2/−3) shallow, about 0.023 eV from the valence-band top by a hydrogen-like model.", "At a charge of −2, with one unpaired electron, its 4 nearest Ti (at first 2.57 Å away) move about 0.2 Å inwards, its 4 nearest Al (at first 2.57 Å away) move about 0.05 Å inwards, and its 6 nearest Fe (at first 2.96 Å away) move about 0.05 Å outwards.", "At a charge of −2, HSE06 leaves a force of 0.8 eV/Å, net of any in the perfect cell, on an atom, so that state might gain up to some tenths of an eV by relaxing.", "At a charge of −2 the host's own atoms have taken moments in the hybrid, which the runs without spin lack. That can make it far too stable, so these levels and energies can't be trusted."], "on_the_method": {"known_error": "This sort of defect wasn't checked systematically, but donors' levels deeper than 0.1 eV were 0.3 eV from measured ones on average, and anion vacancies' 0.5 eV."}}, "run_times": {"this_property": ["Our DFT code, r²SCAN single point (4 atoms, 6×6×6 k-mesh): 3 s on 4 vCPUs (AMD EPYC).", "Our DFT code, HSE06 single point with band energies (4 atoms, 7×7×7 k-mesh, bands at 3 k-points): 51 s on 16 vCPUs (Intel Xeon).", "Our DFT code, r²SCAN single point with band energies (4 atoms, 7×7×7 k-mesh, bands at 4 k-points): 7 s on 4 vCPUs (Intel Xeon).", "Our DFT code, r²SCAN DFPT Γ-point phonons, permittivity and Born charges with their ground state (4 atoms, 9×9×9 k-mesh, 14×14×14 k-mesh for the density and further k-points of its own for the field's response): 73 s on 4 vCPUs (AMD EPYC).", "pydefect, finite-size charge corrections, 14 runs: 2 to 4 s each on 4 vCPUs, summing to 33 s.", "Its runs, timed or not, include those on the perfect crystal, and the semilocal search for the defect's structures."]}}